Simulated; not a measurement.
{"formula": "HfSe3", "space_group": "P2_1/m", "property": "point defect", "of": {"defect": "Cl on Se's site", "site": ["Se", "2e", 0.7372, 0.25, 0.4469]}, "method": {"name": "r²SCAN+rVV10 supercell at one k-point, searched from several starting structures in PBEsol, corrected for its size, and set against HSE06's band edges", "program": "VASP 6.6.1, with our DFT code for the band edges and the permittivity, and pydefect 0.10.1 for the correction", "known_error": "Twenty donors' levels were 0.15 eV from measured ones on average, but the seven deeper than 0.1 eV were 0.4 off and the worst 1.4; formation energies were 0.5 eV off for Schottky and Frenkel pairs, nearly all in halides, and a like calculation of neutral oxygen vacancies was 0.8 eV off."}, "notes": ["Charges from +1 to −3 were calculated, in a supercell of 48 atoms whose images lie 10.3 Å apart. There, at one mean-value k-point, away from Γ, VASP relaxed 18 defect structures with PBEsol, and then, with r²SCAN+rVV10, the best at each charge that the defect held. A relaxation stops, often at its first step in the second functional, once it is predicted to gain under 4 meV more in the first or 8 meV in the second, and that gain is counted. One that runs out of steps may have up to 50 meV left. The size correction (after Kumagai and Oba) uses a static permittivity of 6.7 to 16.5 by axis. Of three sites it is on the one that is lowest at a charge of +1, by 0.84 and 0.87 eV in PBEsol. Its other charges were started only there, and on another site its levels may differ.", "Cl₂ is taken as no richer than at 1000 K and 1 bar, and all else is at 0 K.", "A DX centre isn't ruled out, since the search has missed that deep state of charge −1 in other such donors. Only the nearest neighbours are listed, so longer bonds may be left out.", "The remaining notes are on the crystal's structure and ground state.", "With spin–orbit coupling a gap in r²SCAN+rVV10 is usually too narrow, so it needn't be nearer the real one than the gap without."], "caution": "Some of these results are doubtful; see the notes after them.", "values": {"host_band_gap_eV": 0.94, "stable_charges": [1, 0], "transition_levels": [{"charges": "+1/0", "above_valence_band_eV": 0.9, "below_conduction_band_eV": 0.04, "kind": "shallow donor"}], "formation_energy_with_fermi_level_at_valence_band_top_eV": {"+1": 0.18, "0": 1.09}, "formation_energy_with_fermi_level_in_mid_gap_eV": 0.66, "growth_for_these_energies": {"favours_the_defect": "most", "chemical_potentials_from_elements_at_0_K_eV": {"Cl": -1.58, "Se": -0.06}, "in_equilibrium_with": ["solid HfSe₂ from the Materials Project", "solid HfCl₄ from the Materials Project"]}}, "structure": {"cell": {"a": 5.404, "b": 3.726, "c": 9.464, "beta": 97.66}, "sites": [["Hf", "2e", 0.214, 0.25, 0.3435], ["Se", "2e", 0.047, 0.25, 0.8259], ["Se", "2e", 0.6117, 0.25, 0.8307], ["Se", "2e", 0.7372, 0.25, 0.4469]], "relaxed_in": "r²SCAN+rVV10", "starting_structure": "a calculated one from the Materials Project"}, "ground_state": {"method": "r²SCAN+rVV10", "program": "our DFT code", "energy_above_hull_meV_per_atom": 0, "magnetic_order": "none"}, "notes_on_the_results": {"notes": ["Aligned by the mean electrostatic potential, HSE06's valence-band top lies 0.20 eV below r²SCAN+rVV10's, and its conduction-band bottom 0.22 eV above r²SCAN+rVV10's, whose gap is 0.52 eV with the supercell's settings. These values leave out spin–orbit coupling, which narrows the ground state's gap by 0.11 eV. Unless it is said below, a deep level stays put while those edges move, so its depth changes by that edge's shift.", "The level (+1/0) is shallow: no deeper state of its electron was found by a search that began in PBEsol, and a hydrogen-like model with a calculated band mass of 0.42 free-electron masses binds it by roughly 0.041 eV.", "At a charge of +1, it has 4 Hf at 2.68 to 2.98 Å, where Se had 4 Hf at 2.71 to 2.88 Å.", "With the Fermi level at the valence-band top, the formation energy is 3.11 eV at a charge of −1. By these runs that charge is never stable, and in a larger cell the defect may not keep it.", "The remaining notes are on the crystal's structure and ground state.", "At its size, the gap in r²SCAN+rVV10 is typically 20 to 40% too narrow, by our tests, and can be under half the real one."]}, "run_times": {"this_property": ["Our DFT code, r²SCAN single point, 2 runs (8 atoms): 7 s (48 k-points) and 14 s (210 k-points) on 4 vCPUs (AMD EPYC).", "Our DFT code, r²SCAN single point with band energies (8 atoms, 126 k-points, bands at 191 k-points): 7 s on 16 vCPUs (AMD EPYC).", "Our DFT code, r²SCAN single point with band energies, 3 runs (8 atoms): from 10 s (126 k-points, bands at 19 k-points) to 12 s (126 k-points, bands at 24 k-points) on 4 vCPUs (AMD EPYC), summing to 33 s.", "Our DFT code, HSE06 single point with band energies (8 atoms, 80 k-points, bands at 4 k-points): 2.0 min on 16 vCPUs (Intel Xeon).", "Our DFT code, r²SCAN DFPT Γ-point phonons, permittivity and Born charges with their ground state (8 atoms, 126 k-points, 840-point k-mesh for the density and further k-points of its own for the field's response): 11 min on 16 vCPUs (AMD EPYC).", "pydefect, finite-size charge corrections, 18 runs: 2 to 3 s each on 4 vCPUs, summing to 39 s.", "Its runs, timed or not, include those on the perfect crystal, and any on an element, but not those behind its hull of competing phases."]}}